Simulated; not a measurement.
{"step": "TaBr5* → TaBr4* + Br*", "covered_by": "C2H5*, 7 in the cell, or 5.0 a nm²", "face": "Al₃Ta(110)", "about": "Part of a network of reactions for the thermal atomic layer deposition of Al3Ta on itself. The slab was cut from the crystal at rev-vdW-DF2's lattice (a = 3.846, c = 8.550 Å), and is 8.1 Å thick, with its lowest 57% of atoms held and Al outermost. In rev-vdW-DF2 it had the lowest surface energy of 23 endings of 9 low-index faces that aren't polar, each in its smallest cell, at chemical potentials midway between those of the film's equilibria with its two neighbouring solids. In rev-vdW-DF2's tests of this slab with Cl, CO and an adatom, a finer k-mesh than the energies' moved an energy of adsorption by up to 0.01 eV (0.7%), a wider cell (where the site was the same) by 0.01 eV (0.6%), and more held layers by 0.04 eV (2.3%), where the percentages are of those energies' mean size.", "method": "Plane-wave PAW DFT in our DFT code. rev-vdW-DF2 made the structures and vibrations, from starts that learned potentials proposed, and r²SCAN+rVV10, optB88-vdW and RPBE are single points on those structures. optB88-vdW is close kin to rev-vdW-DF2, so their agreement shows little. RPBE has no dispersion, so it binds large fragments too weakly, to the slab and to each other. A star marks what is adsorbed. Energies are electronic, with no zero-point energy unless they say so. PET-MAD ran with D3 dispersion. The slab is Al66Ta18, with its lowest 48 atoms held, in a cell of 1.40 nm² by 30 Å, with a dipole correction. Its k-mesh is 2×2 shifted for structures and 3×3 for energies, which are extrapolated from a Gaussian smearing of 0.2 eV. Each energy had a search for lower electronic states. rev-vdW-DF2's also tested for a magnet, and the other methods have spin only where it found one. In a bond or a structure the slab's atoms are marked (s) and the layer's (l), and z is from the slab's highest atom under the layer alone. Atoms count as bonded within 1.22 times the sum of their covalent radii plus 0.1 Å, and hollows of different stacking aren't told apart. Wavenumbers are with the slab held still, so by the reduced mass the stretch of a bond to one of its atoms is too low, by up to about half where that atom is much the lighter. The layer is held still too, so the stretch of a heavy atom's bond to one of its light atoms can be several times too low. The layer's copies are spectators, and whatever the equation names is added to them. Every structure has that same count, which stay whole on the slab but are arranged anew, and its energy is taken against the layer alone, as its own search arranged it, which needn't be the lowest way. What is added can squeeze the spectators into the rest of a small cell, which can cost more than on a wide face at this coverage. Only a metal atom that is added, bare or in a complex, may bond to spectators, and not if one of its ligands is their like. Any other bond to one counts as another species, and so as another step. Whether such a layer would form, or last at a process's temperature, isn't tested here. Each reactant and product is at its lowest found, in a cell of its own with the whole layer. But TaBr5* was sought by landing the free molecule, so a lower form may lie behind a barrier. A path may pass through such a form, and the values still count from the given one.", "the_layer_alone_in_rev-vdW-DF2": {"copies_by_their_bonds": {"C to 1 Al": 7}}, "search": "The learned potential PET-MAD began 18 scans and 40 guesses with the bonds half made, tried tops in 80 further arrangements of the spectators, and refined the lowest. DFT tried 1 of its lowest paths, and a lower one may exist. Moves between sites, of the spectators too, are taken to be faster than the step.", "known_errors": ["Against 15 barriers of small molecules on Ru, Rh, Ir and NiAl, derived from measurements (three are those of functionals that match molecular beams, one of them RPBE), the mean absolute error was 0.41 eV (46% of the mean size) in rev-vdW-DF2, 0.50 (55%) in r²SCAN+rVV10, 0.35 (39%) in optB88-vdW and 0.16 (18%) in RPBE. On average rev-vdW-DF2 put the 7 from the gas 0.56 eV (77%) too low, the 5 splittings on the surface 0.29 eV (31%) too low and the 3 recombinations 0.28 eV (22%) too high. In rev-vdW-DF2, 29 differences between them of over 0.2 eV (0.87 on average) were 58% off, and 86% had the right sign. So rev-vdW-DF2 missed our pass mark (0.2 eV and 25%, with differences under 50% off and 85% right in sign). RPBE met it. Trends between faces are barely tested. No measured case had a halogen, a precursor or a large ligand, or was on Mo or a silicide.", "In all 26 whole reactions that were checked against tabulated enthalpies (of metal halides, carbonyls and RuO₄), all four methods put the way from the gaseous precursor to the film too far uphill, by a mean 1.6 to 1.9 eV a molecule (47% to 57% of the mean size). Their spread doesn't show this error, and how it's shared among the steps is unknown.", "That check is of clean faces. Among spectators only two values were checked, water's binding among O on Ru and CO's barrier to burning among O on Rh (with 0.44 of a layer, against the measured 0.5), and the mean absolute error was 0.18 eV (20% of the mean size) in rev-vdW-DF2, 0.33 (37%) in r²SCAN+rVV10, 0.18 (21%) in optB88-vdW and 0.27 (30%) in RPBE. These are too few for a pass.", "A lower arrangement may exist. A fragment that is no step's reactant has seldom had such a start.", "Of 161 random states and tops on covered faces, a search twice as long from another seed found one lower by over 0.1 eV for 29 (18%), by 1.12 eV at most, and only a higher one for 25. It found one for 1 of the 2 that had none.", "In 14 random cases with no spin in the narrower cells, VASP's r²SCAN+rVV10 gave the saddles' heights over their two ends within 0.008 eV of this program's on average (1.0% of their mean size), and 0.04 eV at worst."], "outcome": "The top is a saddle that was converged on DFT's forces, with a negative curvature along its mode. DFT relaxations from its two sides gave the structures before and after it. Those could stop at 0.05 eV/Å, so either may be a shelf and no true minimum.", "top_above_the_reactants_eV": {"covered": {"rev-vdW-DF2": 0.68, "r²SCAN+rVV10": 0.6, "optB88-vdW": 0.68, "RPBE": 1.22, "range": "0.62 eV, 78% of their mean size (0.08 eV without RPBE)"}, "clean": {"rev-vdW-DF2": 0.13, "r²SCAN+rVV10": 0.24, "optB88-vdW": 0.16, "RPBE": 0.19}}, "top_above_the_free_molecule_eV": {"covered": {"rev-vdW-DF2": 0.17, "r²SCAN+rVV10": 0.04, "optB88-vdW": -0.04, "RPBE": 1.6, "range": "1.64 eV, 355% of their mean size (0.21 eV without RPBE)", "signs": "differ"}, "clean": {"rev-vdW-DF2": -2.23, "r²SCAN+rVV10": -2.4, "optB88-vdW": -2.21, "RPBE": -0.73}}, "rise_of_the_top_from_the_clean_face_eV": {"rev-vdW-DF2": 2.39, "r²SCAN+rVV10": 2.44, "optB88-vdW": 2.17, "RPBE": 2.33, "range": "0.27 eV, 12% of their mean size (0.27 eV without RPBE)", "signs": "agree"}, "rates": {"about": "By transition-state theory, at kT/h over the highest in free energy of the top and the two sides, with no tunnelling, diffusion or count of equivalent paths. Where two fragments meet, a constant is per site, and is to be multiplied by both coverages. The adsorbate's atoms vibrate harmonically on a rigid slab, with imaginary modes and those under 50 cm⁻¹ raised to that, which understates the entropy of what is loosely bound. They leave out the layer's own vibrations and the entropy of its arrangements. The products apart have no energy here, so no rise to them is counted.", "°C": [200, 300, 400], "forward": {"rev-vdW-DF2_zero_point_change_to_the_top_eV": -0.01, "rev-vdW-DF2_prefactor_over_the_top_at_300_°C_per_s": "7.2e+12", "log10_rate_constant_per_s": {"rev-vdW-DF2": [5.7, 7.0, 7.9], "r²SCAN+rVV10": [6.5, 7.6, 8.4], "optB88-vdW": [5.7, 7.0, 7.9], "RPBE": [0.0, 2.2, 3.8], "range": [6.5, 5.4, 4.6], "range_without_RPBE": [0.8, 0.6, 0.5]}}, "from_the_gas": {"about": "Of an ideal gas that is trapped at every collision, and then either leaves or takes this step, on 15 sites a nm². It assumes a free way to where the path begins, which may be a ready hole in the layer, so the real chance may be orders of magnitude lower.", "collisions_per_site_and_s_at_10_Pa": [3400.0, 3000.0, 2800.0], "log10_chance_per_collision_if_the_way_in_is_free": {"rev-vdW-DF2": [-6.9, -6.4, -6.0], "r²SCAN+rVV10": [-5.5, -5.3, -5.0], "optB88-vdW": [-4.7, -4.6, -4.4], "RPBE": [-22.1, -18.9, -16.7], "range": [17.4, 14.3, 12.3], "range_without_RPBE": [2.2, 1.8, 1.6]}}}, "in_rev-vdW-DF2": {"apart": {"TaBr5*": "it lies clear of the slab; Ta to a spectator's H"}, "along_the_path": {"before": {"eV_against_the_top_on_the_structures_mesh": -0.42, "parting_Ta1–Br6_Å": 2.51, "bonded": "it lies clear of the slab"}, "top": {"eV_against_the_top_on_the_structures_mesh": 0.0, "parting_Ta1–Br6_Å": 3.63, "bonded": "Br to 1 Al"}, "after": {"eV_against_the_top_on_the_structures_mesh": -0.08, "parting_Ta1–Br6_Å": 4.67, "bonded": "Br to 2 Al"}}, "at_the_top": {"bonds_to_the_slab_Å": {"Br6–Al(s)": [2.49]}, "own_bonds_Å": {"Ta1–Br2": 2.41, "Ta1–Br3": 2.4, "Ta1–Br4": 2.41, "Ta1–Br5": 2.41}, "bader_charge_e": -0.52, "bader_charges_e": {"Ta1": 1.9, "Br2": -0.42, "Br3": -0.42, "Br4": -0.42, "Br5": -0.43, "Br6": -0.73}, "work_function_eV": {"the_layer_alone": 4.51, "with_it": 4.38}, "moment_of_the_cell_μB": 0.71, "wavenumbers_cm-1": "19i 10 15 19 26 32 53 55 59 69 78 82 94 124 231 264 278 281", "to_the_nearest_spectators_Å": ["Br6–H(l) 2.56", "Br6–H(l) 2.58", "Br6–H(l) 2.80"], "structure_Å": "Ta1 0.00 0.00 5.69; Br2 -0.28 0.15 8.08; Br3 -2.15 0.71 4.88; Br4 1.71 1.64 5.27; Br5 0.60 -2.32 5.40; Br6 0.69 -0.49 2.16; Al(s) 0.04 -1.06 -0.17; H(l) -1.86 -0.33 2.15; H(l) 2.93 -1.75 2.23; H(l) 2.86 1.24 2.54"}}, "notes": ["TaBr5* is bound differently on the clean face (Ta to 4 Al and 1 Ta; Br to 1 Al (×4)), so the two faces' values are of unlike states.", "The two faces' tops are bound in unlike ways, so their difference includes a change of path.", "In RPBE the reactant lies above the free molecule at this structure, so barriers and rates from that state mean little there."], "doubts": ["Some of these results are doubtful; see the notes after them."], "notes_on_the_results": {"doubts": ["The clean face's top had the program's warning on its electronic state: unconfirmed state."]}, "run_times": ["a search for a fragment's layers with the learned potential PET-MAD (210 atoms): 9,324 s on 16 vCPUs (AMD EPYC).", "anneals by molecular dynamics, and relaxations with a learned potential, and not DFT (133 atoms): 137 s on one shared H100.", "relaxations with a learned potential, and not DFT (133 atoms): 3 s on one shared H100.", "rev-vdW-DF2 relaxation of a slab in our DFT code, 5 runs (133 atoms): 113 to 343 s each on 16 vCPUs (AMD EPYC).", "rev-vdW-DF2 single point on a slab in our DFT code, with a search for lower electronic states, 3 runs (133 atoms): 73 to 488 s each on 16 vCPUs (AMD EPYC, Intel Xeon).", "a search for a fragment's poses with the learned potential PET-MAD (90 atoms): 463 s on 16 vCPUs (AMD EPYC).", "a search for a step's saddles with the learned potential PET-MAD, 2 runs (90 to 139 atoms): 709 to 2,697 s each on 16 vCPUs (AMD EPYC).", "a search for a fragment's poses among spectators with the learned potential PET-MAD (139 atoms): 1,541 s on 16 vCPUs (Intel Xeon).", "rev-vdW-DF2 search for a saddle and its ends in our DFT code, with the learned potential PET-MAD choosing the steps (139 atoms): 1,617 s on 16 vCPUs (Intel Xeon).", "r²SCAN+rVV10 single point on a slab in our DFT code, with a search for lower electronic states (133 atoms): 376 s on 16 vCPUs (Intel Xeon).", "optB88-vdW single point on a slab in our DFT code, with a search for lower electronic states (133 atoms): 72 s on 16 vCPUs (AMD EPYC).", "RPBE single point on a slab in our DFT code, with a search for lower electronic states (133 atoms): 68 s on 16 vCPUs (Intel Xeon).", "rev-vdW-DF2 single point on a slab in our DFT code, with a search for lower electronic states (139 atoms): 183 s on 32 vCPUs (AMD EPYC).", "r²SCAN+rVV10 single point on a slab in our DFT code, with a search for lower electronic states (139 atoms): 445 s on 32 vCPUs (AMD EPYC).", "optB88-vdW single point on a slab in our DFT code, with a search for lower electronic states (139 atoms): 204 s on 32 vCPUs (AMD EPYC).", "RPBE single point on a slab in our DFT code, with a search for lower electronic states (139 atoms): 263 s on 32 vCPUs (Intel Xeon).", "rev-vdW-DF2 force constants of an adsorbate by finite differences in our DFT code (139 atoms): 1,552 s on 16 vCPUs (Intel Xeon)."]}